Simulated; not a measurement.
{"material": "amorphous Al₀.₉Sr₀.₁O₀.₈₈N₀.₃₈ on GaN", "family": "amorphous insulators on GaN and silicon carbide", "design": {"channel": "GaN", "host": "Al", "guest": "Sr", "share": 0.1, "nitrogen": 0.3}, "what": "one periodic stack of amorphous Al₀.₉Sr₀.₁O₀.₈₈N₀.₃₈ and GaN(0001), with two interfaces", "formula": "Al53Ga120Sr6H18N145O57", "method": "Quenched from the melt with the learned potential PET-MAD, and partly relaxed in r²SCAN with the channel's inner planes held. The barriers use this stack's line-up, HSE06 edges for the channel, and dielectric-dependent PBE0 edges for the vibrating glass. The channel is two mirrored halves, whose backs are capped with hydrogen and face each other across a gap.", "check_against_measurements": {"summary": "Barriers for holes were compared with 18 photoemission values from three groups, mostly of simple oxides on GaN. A change of insulator within one group's values was 0.63 eV off, against 1.03 eV for predicting no change, but among the metal oxides alone it was hardly better than predicting no change. Barriers for electrons failed the same check (1.6 eV off, no better than no change), and oxynitrides, the interface's own dipole and the other properties are unchecked.", "properties": {"barrier for holes": {"bar": "missed, with an error in a change of 0.63 eV, where 0.5 was allowed and predicting no change gives 1.03", "least_change_taken_as_resolved": "0.65 eV"}}, "failed": {"barrier for electrons": "an error in a change of 1.63 eV, against a bar of 0.50 and 1.60 for predicting no change"}}, "known_limit": "Against 12 measured cases on GaN and SiC, ten of this method's conduction edges were within about 0.8 eV, as often high as low. MgO's was about 3 eV too low, and that of an oxide of Al and Ti 1.5 eV too high. So a change in the barrier for electrons between insulators was no better than predicting none.", "caveats": ["By our own rule, a cell is partly crystallised if its cations' strongest Bragg peak is over half a perfect crystal's. Glassy ones have 0.15 to 0.4 of it, and some lie between.", "The hybrid's gaps of these glasses can miss those of real films by about 2 eV either way. Silica's is 9.9 eV against a measured 8.9 (Afanas'ev and Stesmans, 2000), and MgO's barriers on GaN are 2.3 eV for holes and 0.1 for electrons, against a measured 1.2 and 2.8 (Supardan and colleagues, 2019)."], "against_photoemission": "This very pair wasn't compared. In the check's Al₂O₃ on GaN, the insulator's conduction edge over the channel's valence edge is 0.13 eV above the median of 3 series of measurements (whose values span 0.8 eV), and the barrier for holes is within 0.1 eV of the median of 2 series of measurements (whose values span 0.8 eV). Nitrogen moves the valence edge, and this design may miss by another amount.", "quench_ps": 13.8, "partly_crystallised": false, "strongest_bragg_peak_of_the_cations": 0.337, "barriers_ev": {"electrons": 2.072, "holes": -0.15}, "r2scan_gap_at_one_k_point_ev": 1.058, "largest_force_left_ev_angstrom": 0.04, "structure_from_learned_potential": {"lattice_angstrom": [[9.567, 5.524, 0.0], [-9.567, 5.524, 0.0], [0.0, 0.0, 47.676]], "sites_fractional": [["Ga", 0.0023, 0.4993, 0.5915], ["Ga", 0.1729, 0.8346, 0.5871], ["Ga", 0.0119, 0.0026, 0.5909], ["Ga", 0.1742, 0.3347, 0.5854], ["Ga", 0.3448, 0.6694, 0.5875], ["Ga", 0.3396, 0.1702, 0.5901], ["Ga", 0.5101, 0.5023, 0.5843], ["Ga", 0.6752, 0.8394, 0.5883], ["Ga", 0.5065, 0.9998, 0.5908], ["Ga", 0.673, 0.3301, 0.5864], ["Ga", 0.8389, 0.6679, 0.587], ["Ga", 0.8435, 0.1666, 0.5881], ["N", 0.1717, 0.6651, 0.5758], ["N", 0.3399, 0.0026, 0.576], ["N", 0.1717, 0.1659, 0.5748], ["N", 0.3422, 0.5016, 0.5739], ["N", 0.5077, 0.8357, 0.5742], ["N", 0.5074, 0.3339, 0.5742], ["N", 0.6747, 0.6712, 0.5742], ["N", 0.8453, 0.0012, 0.5752], ["N", 0.6747, 0.165, 0.5746], ["N", 0.8392, 0.501, 0.5757], ["N", 0.0057, 0.8352, 0.5752], ["N", 0.0061, 0.3372, 0.5748], ["Ga", 0.1667, 0.6657, 0.5345], ["Ga", 0.3352, 0.0008, 0.5347], ["Ga", 0.1668, 0.1653, 0.534], ["Ga", 0.334, 0.5006, 0.533], ["Ga", 0.5011, 0.8344, 0.5339], ["Ga", 0.5002, 0.3322, 0.5334], ["Ga", 0.668, 0.6683, 0.5333], ["Ga", 0.8353, 0.0003, 0.5343], ["Ga", 0.6672, 0.1652, 0.534], ["Ga", 0.8348, 0.5001, 0.5341], ["Ga", 0.001, 0.8345, 0.534], ["Ga", 0.9999, 0.3342, 0.534], ["N", 0.0, 0.5, 0.5206], ["N", 0.1667, 0.8333, 0.5206], ["N", 0.0, 0.0, 0.5206], ["N", 0.1667, 0.3333, 0.5206], ["N", 0.3333, 0.6667, 0.5206], ["N", 0.3333, 0.1667, 0.5206], ["N", 0.5, 0.5, 0.5206], ["N", 0.6667, 0.8333, 0.5206], ["N", 0.5, 0.0, 0.5206], ["N", 0.6667, 0.3333, 0.5206], ["N", 0.8333, 0.6667, 0.5206], ["N", 0.8333, 0.1667, 0.5206], ["Ga", 0.0, 0.5, 0.4796], ["Ga", 0.1667, 0.8333, 0.4796], ["Ga", 0.0, 0.0, 0.4796], ["Ga", 0.1667, 0.3333, 0.4796], ["Ga", 0.3333, 0.6667, 0.4796], ["Ga", 0.3333, 0.1667, 0.4796], ["Ga", 0.5, 0.5, 0.4796], ["Ga", 0.6667, 0.8333, 0.4796], ["Ga", 0.5, 0.0, 0.4796], ["Ga", 0.6667, 0.3333, 0.4796], ["Ga", 0.8333, 0.6667, 0.4796], ["Ga", 0.8333, 0.1667, 0.4796], ["N", 0.1667, 0.6667, 0.4661], ["N", 0.3333, 1.0, 0.4661], ["N", 0.1667, 0.1667, 0.4661], ["N", 0.3333, 0.5, 0.4661], ["N", 0.5, 0.8333, 0.4661], ["N", 0.5, 0.3333, 0.4661], ["N", 0.6667, 0.6667, 0.4661], ["N", 0.8333, 1.0, 0.4661], ["N", 0.6667, 0.1667, 0.4661], ["N", 0.8333, 0.5, 0.4661], ["N", 0.0, 0.8333, 0.4661], ["N", 1.0, 0.3333, 0.4661], ["Ga", 0.1667, 0.6667, 0.4251], ["Ga", 0.3333, 1.0, 0.4251], ["Ga", 0.1667, 0.1667, 0.4251], ["Ga", 0.3333, 0.5, 0.4251], ["Ga", 0.5, 0.8333, 0.4251], ["Ga", 0.5, 0.3333, 0.4251], ["Ga", 0.6667, 0.6667, 0.4251], ["Ga", 0.8333, 1.0, 0.4251], ["Ga", 0.6667, 0.1667, 0.4251], ["Ga", 0.8333, 0.5, 0.4251], ["Ga", 0.0, 0.8333, 0.4251], ["Ga", 1.0, 0.3333, 0.4251], ["N", 0.0, 0.5, 0.4117], ["N", 0.1667, 0.8333, 0.4117], ["N", 0.0, 0.0, 0.4117], ["N", 0.1667, 0.3333, 0.4117], ["N", 0.3333, 0.6667, 0.4117], ["N", 0.3333, 0.1667, 0.4117], ["N", 0.5, 0.5, 0.4117], ["N", 0.6667, 0.8333, 0.4117], ["N", 0.5, 0.0, 0.4117], ["N", 0.6667, 0.3333, 0.4117], ["N", 0.8333, 0.6667, 0.4117], ["N", 0.8333, 0.1667, 0.4117], ["Ga", 0.0, 0.5, 0.3706], ["Ga", 0.1667, 0.8333, 0.3706], ["Ga", 0.0, 0.0, 0.3706], ["Ga", 0.1667, 0.3333, 0.3706], ["Ga", 0.3333, 0.6667, 0.3706], ["Ga", 0.3333, 0.1667, 0.3706], ["Ga", 0.5, 0.5, 0.3706], ["Ga", 0.6667, 0.8333, 0.3706], ["Ga", 0.5, 0.0, 0.3706], ["Ga", 0.6667, 0.3333, 0.3706], ["Ga", 0.8333, 0.6667, 0.3706], ["Ga", 0.8333, 0.1667, 0.3706], ["N", 0.1667, 0.6667, 0.3572], ["N", 0.3333, 1.0, 0.3572], ["N", 0.1667, 0.1667, 0.3572], ["N", 0.3333, 0.5, 0.3572], ["N", 0.5, 0.8333, 0.3572], ["N", 0.5, 0.3333, 0.3572], ["N", 0.6667, 0.6667, 0.3572], ["N", 0.8333, 1.0, 0.3572], ["N", 0.6667, 0.1667, 0.3572], ["N", 0.8333, 0.5, 0.3572], ["N", 0.0, 0.8333, 0.3572], ["N", 1.0, 0.3333, 0.3572], ["H", 0.3333, 1.0, 0.3358], ["H", 0.1667, 0.1667, 0.3358], ["H", 0.3333, 0.5, 0.3358], ["H", 0.5, 0.8333, 0.3358], ["H", 0.6667, 0.6667, 0.3358], ["H", 0.6667, 0.1667, 0.3358], ["H", 0.8333, 0.5, 0.3358], ["H", 0.0, 0.8333, 0.3358], ["H", 1.0, 0.3333, 0.3358], ["Ga", 0.0013, 0.4999, 0.0017], ["Ga", 0.1636, 0.8349, 0.0018], ["Ga", 0.9835, 0.9919, 0.9964], ["Ga", 0.1663, 0.3362, 0.0013], ["Ga", 0.3362, 0.6716, 0.0008], ["Ga", 0.3277, 0.1653, 0.0004], ["Ga", 0.5019, 0.4979, 0.9987], ["Ga", 0.6591, 0.8307, 0.0018], ["Ga", 0.4979, 0.003, 0.0011], ["Ga", 0.6661, 0.3295, 0.0003], ["Ga", 0.8261, 0.6615, 0.9965], ["Ga", 0.8356, 0.1702, 0.0027], ["N", 0.1664, 0.669, 0.0141], ["N", 0.3296, 0.002, 0.0141], ["N", 0.1561, 0.1602, 0.0114], ["N", 0.3366, 0.5025, 0.0127], ["N", 0.4978, 0.837, 0.0149], ["N", 0.4974, 0.3297, 0.0131], ["N", 0.6621, 0.6643, 0.0135], ["N", 0.8284, 0.9975, 0.0138], ["N", 0.6655, 0.1666, 0.0148], ["N", 0.8325, 0.4993, 0.0126], ["N", 0.9927, 0.8319, 0.0113], ["N", 0.0036, 0.3369, 0.0154], ["Ga", 0.1669, 0.6669, 0.0549], ["Ga", 0.3333, 0.0005, 0.0549], ["Ga", 0.1644, 0.1648, 0.0538], ["Ga", 0.3348, 0.5007, 0.0542], ["Ga", 0.5, 0.8339, 0.0552], ["Ga", 0.5, 0.3332, 0.0544], ["Ga", 0.6662, 0.6659, 0.0542], ["Ga", 0.8334, 0.9995, 0.0547], ["Ga", 0.6664, 0.1668, 0.0551], ["Ga", 0.833, 0.5004, 0.054], ["Ga", 0.9977, 0.833, 0.0535], ["Ga", 0.0008, 0.3341, 0.0556], ["N", 0.0, 0.5, 0.0679], ["N", 0.1667, 0.8333, 0.0679], ["N", 0.0, 0.0, 0.0679], ["N", 0.1667, 0.3333, 0.0679], ["N", 0.3333, 0.6667, 0.0679], ["N", 0.3333, 0.1667, 0.0679], ["N", 0.5, 0.5, 0.0679], ["N", 0.6667, 0.8333, 0.0679], ["N", 0.5, 0.0, 0.0679], ["N", 0.6667, 0.3333, 0.0679], ["N", 0.8333, 0.6667, 0.0679], ["N", 0.8333, 0.1667, 0.0679], ["Ga", 0.0, 0.5, 0.1089], ["Ga", 0.1667, 0.8333, 0.1089], ["Ga", 0.0, 0.0, 0.1089], ["Ga", 0.1667, 0.3333, 0.1089], ["Ga", 0.3333, 0.6667, 0.1089], ["Ga", 0.3333, 0.1667, 0.1089], ["Ga", 0.5, 0.5, 0.1089], ["Ga", 0.6667, 0.8333, 0.1089], ["Ga", 0.5, 0.0, 0.1089], ["Ga", 0.6667, 0.3333, 0.1089], ["Ga", 0.8333, 0.6667, 0.1089], ["Ga", 0.8333, 0.1667, 0.1089], ["N", 0.1667, 0.6667, 0.1224], ["N", 0.3333, 1.0, 0.1224], ["N", 0.1667, 0.1667, 0.1224], ["N", 0.3333, 0.5, 0.1224], ["N", 0.5, 0.8333, 0.1224], ["N", 0.5, 0.3333, 0.1224], ["N", 0.6667, 0.6667, 0.1224], ["N", 0.8333, 1.0, 0.1224], ["N", 0.6667, 0.1667, 0.1224], ["N", 0.8333, 0.5, 0.1224], ["N", 0.0, 0.8333, 0.1224], ["N", 1.0, 0.3333, 0.1224], ["Ga", 0.1667, 0.6667, 0.1634], ["Ga", 0.3333, 1.0, 0.1634], ["Ga", 0.1667, 0.1667, 0.1634], ["Ga", 0.3333, 0.5, 0.1634], ["Ga", 0.5, 0.8333, 0.1634], ["Ga", 0.5, 0.3333, 0.1634], ["Ga", 0.6667, 0.6667, 0.1634], ["Ga", 0.8333, 1.0, 0.1634], ["Ga", 0.6667, 0.1667, 0.1634], ["Ga", 0.8333, 0.5, 0.1634], ["Ga", 0.0, 0.8333, 0.1634], ["Ga", 1.0, 0.3333, 0.1634], ["N", 0.0, 0.5, 0.1769], ["N", 0.1667, 0.8333, 0.1769], ["N", 0.0, 0.0, 0.1769], ["N", 0.1667, 0.3333, 0.1769], ["N", 0.3333, 0.6667, 0.1769], ["N", 0.3333, 0.1667, 0.1769], ["N", 0.5, 0.5, 0.1769], ["N", 0.6667, 0.8333, 0.1769], ["N", 0.5, 0.0, 0.1769], ["N", 0.6667, 0.3333, 0.1769], ["N", 0.8333, 0.6667, 0.1769], ["N", 0.8333, 0.1667, 0.1769], ["Ga", 0.0, 0.5, 0.2179], ["Ga", 0.1667, 0.8333, 0.2179], ["Ga", 0.0, 0.0, 0.2179], ["Ga", 0.1667, 0.3333, 0.2179], ["Ga", 0.3333, 0.6667, 0.2179], ["Ga", 0.3333, 0.1667, 0.2179], ["Ga", 0.5, 0.5, 0.2179], ["Ga", 0.6667, 0.8333, 0.2179], ["Ga", 0.5, 0.0, 0.2179], ["Ga", 0.6667, 0.3333, 0.2179], ["Ga", 0.8333, 0.6667, 0.2179], ["Ga", 0.8333, 0.1667, 0.2179], ["N", 0.1667, 0.6667, 0.2313], ["N", 0.3333, 1.0, 0.2313], ["N", 0.1667, 0.1667, 0.2313], ["N", 0.3333, 0.5, 0.2313], ["N", 0.5, 0.8333, 0.2313], ["N", 0.5, 0.3333, 0.2313], ["N", 0.6667, 0.6667, 0.2313], ["N", 0.8333, 1.0, 0.2313], ["N", 0.6667, 0.1667, 0.2313], ["N", 0.8333, 0.5, 0.2313], ["N", 0.0, 0.8333, 0.2313], ["N", 1.0, 0.3333, 0.2313], ["H", 0.3333, 1.0, 0.2527], ["H", 0.1667, 0.1667, 0.2527], ["H", 0.3333, 0.5, 0.2527], ["H", 0.5, 0.8333, 0.2527], ["H", 0.6667, 0.6667, 0.2527], ["H", 0.6667, 0.1667, 0.2527], ["H", 0.8333, 0.5, 0.2527], ["H", 0.0, 0.8333, 0.2527], ["H", 1.0, 0.3333, 0.2527], ["N", 0.659, 0.2195, 0.8745], ["Al", 0.0073, 0.5038, 0.6756], ["Sr", 0.9136, 0.5089, 0.7487], ["Al", 0.8527, 0.0009, 0.6422], ["O", 0.4539, 0.643, 0.7633], ["O", 0.8318, 0.6798, 0.6271], ["Al", 0.3437, 0.7368, 0.6962], ["Al", 0.6825, 0.3266, 0.692], ["O", 0.9614, 0.9006, 0.7981], ["O", 0.3468, 0.7136, 0.9625], ["O", 0.2283, 0.1455, 0.8037], ["N", 0.098, 0.441, 0.7653], ["O", 0.0008, 0.7848, 0.6786], ["O", 0.7293, 0.2097, 0.6747], ["O", 0.3622, 0.451, 0.8038], ["Sr", 0.2252, 0.1158, 0.8874], ["Al", 0.6848, 0.1629, 0.639], ["O", 0.2481, 0.7433, 0.8654], ["Al", 0.0522, 0.4025, 0.8017], ["Al", 0.039, 0.0854, 0.7949], ["N", 0.3642, 0.4517, 0.6741], ["Al", 0.2456, 0.3027, 0.8222], ["Al", 0.7009, 0.4868, 0.8005], ["O", 0.8253, 0.01, 0.6796], ["Al", 0.662, 0.4685, 0.9448], ["N", 0.243, 0.0328, 0.6832], ["N", 0.6545, 0.7366, 0.8273], ["O", 0.6683, 0.3196, 0.9602], ["N", 0.8521, 0.1998, 0.9643], ["O", 0.1611, 0.6804, 0.9146], ["N", 0.687, 0.8389, 0.6287], ["O", 0.2714, 0.3144, 0.8578], ["N", 0.6591, 0.6083, 0.7816], ["O", 0.6029, 0.9075, 0.8684], ["N", 0.6954, 0.0421, 0.9219], ["Al", 0.9303, 0.5143, 0.832], ["O", 0.0291, 0.7518, 0.7574], ["Al", 0.5356, 0.5105, 0.6893], ["Al", 0.3735, 0.069, 0.7115], ["Al", 0.9923, 0.8079, 0.6428], ["N", 0.3497, 0.2056, 0.6283], ["Al", 0.5063, 0.6227, 0.8007], ["Al", 0.7602, 0.7829, 0.9447], ["Al", 0.0272, 0.3339, 0.6395], ["O", 0.9127, 0.3612, 0.9151], ["Al", 0.265, 0.7423, 0.8271], ["O", 0.5491, 0.5038, 0.7251], ["O", 0.0134, 0.2003, 0.9207], ["Al", 0.6912, 0.2247, 0.7944], ["Al", 0.3102, 0.8276, 0.8984], ["O", 0.053, 0.5113, 0.9631], ["Sr", 0.4304, 0.2996, 0.756], ["N", 0.3553, 0.6684, 0.6279], ["O", 0.7337, 0.0365, 0.8202], ["O", 0.3312, 0.8812, 0.7098], ["Al", 0.6944, 0.0807, 0.8839], ["O", 0.1172, 0.5644, 0.8221], ["Al", 0.6767, 0.8509, 0.6992], ["Al", 0.1018, 0.584, 0.8824], ["Al", 0.0474, 0.787, 0.7933], ["O", 0.5091, 0.8058, 0.6791], ["Al", 0.8602, 0.0736, 0.9393], ["N", 0.1791, 0.677, 0.6756], ["O", 0.3668, 0.1182, 0.8511], ["N", 0.0431, 0.3481, 0.6786], ["Al", 0.3165, 0.3212, 0.9474], ["N", 0.2255, 0.8669, 0.8085], ["Al", 0.3227, 0.0541, 0.8166], ["Al", 0.2094, 0.0929, 0.6508], ["Al", 0.0496, 0.2732, 0.7468], ["O", 0.6215, 0.4035, 0.833], ["Al", 0.0105, 0.343, 0.9473], ["Al", 0.2804, 0.5102, 0.7506], ["Al", 0.68, 0.6775, 0.6408], ["O", 0.2895, 0.5887, 0.717], ["O", 0.187, 0.3603, 0.6244], ["N", 0.02, 0.99, 0.6333], ["Al", 0.8704, 0.1911, 0.6895], ["N", 0.5345, 0.9974, 0.6294], ["O", 0.9084, 0.9564, 0.9563], ["Al", 0.5516, 0.2282, 0.8464], ["O", 0.3074, 0.152, 0.9592], ["Al", 0.2241, 0.4112, 0.6983], ["Al", 0.5196, 0.8351, 0.6417], ["Al", 0.7942, 0.7457, 0.8057], ["Al", 0.5177, 0.8701, 0.9461], ["Al", 0.6093, 0.8716, 0.8319], ["O", 0.4428, 0.8015, 0.9126], ["N", 0.8632, 0.3347, 0.8146], ["O", 0.4887, 0.4435, 0.9599], ["O", 0.3136, 0.9758, 0.912], ["Al", 0.3136, 0.4397, 0.8839], ["N", 0.2221, 0.3321, 0.7326], ["Sr", 0.0105, 0.9155, 0.7287], ["N", 0.0539, 0.2383, 0.8151], ["O", 0.1518, 0.4492, 0.885], ["O", 0.8612, 0.4601, 0.6977], ["N", 0.9268, 0.5217, 0.8698], ["Al", 0.3486, 0.4972, 0.6394], ["O", 0.6777, 0.1051, 0.7697], ["O", 0.4658, 0.5982, 0.8803], ["Al", 0.8778, 0.1874, 0.8316], ["O", 0.6535, 0.303, 0.6256], ["O", 0.5422, 0.2163, 0.7132], ["Al", 0.6167, 0.648, 0.7473], ["N", 0.4997, 0.019, 0.9611], ["O", 0.5265, 0.512, 0.6259], ["O", 0.7442, 0.7898, 0.7278], ["N", 0.0215, 0.4972, 0.632], ["Sr", 0.6918, 0.5954, 0.8694], ["O", 0.9571, 0.0949, 0.762], ["O", 0.3119, 0.058, 0.7457], ["O", 0.89, 0.2126, 0.7262], ["O", 0.6867, 0.3634, 0.7758], ["Al", 0.5201, 0.3373, 0.6395], ["O", 0.1765, 0.3443, 0.9619], ["Al", 0.6799, 0.1647, 0.9484], ["Al", 0.9936, 0.2913, 0.8928], ["O", 0.3157, 0.3349, 0.9118], ["O", 0.4342, 0.7728, 0.8163], ["Al", 0.1795, 0.6799, 0.9508], ["O", 0.8806, 0.168, 0.8688], ["N", 0.8851, 0.633, 0.8118], ["O", 0.6, 0.4051, 0.672], ["O", 0.1402, 0.7996, 0.6264], ["O", 0.6599, 0.6837, 0.6768], ["Sr", 0.4254, 0.9219, 0.7637], ["Al", 0.5604, 0.7686, 0.8929], ["Al", 0.7882, 0.386, 0.8921], ["N", 0.7812, 0.6425, 0.9586], ["N", 0.8611, 0.1691, 0.6287], ["O", 0.632, 0.8181, 0.9625], ["Al", 0.3317, 0.0059, 0.9485], ["O", 0.6891, 0.4507, 0.9094], ["O", 0.5173, 0.1395, 0.8105], ["Al", 0.7719, 0.0652, 0.7472], ["Al", 0.1803, 0.8427, 0.685], ["Al", 0.1873, 0.6676, 0.6376], ["O", 0.7073, 0.7761, 0.9096], ["O", 0.1896, 0.841, 0.9625], ["O", 0.6444, 0.9503, 0.7247]]}, "structure_after_r2scan": {"lattice_angstrom": [[9.567, 5.524, 0.0], [-9.567, 5.524, 0.0], [0.0, 0.0, 47.676]], "sites_fractional": [["Ga", 0.9994, 0.4979, 0.5916], ["Ga", 0.169, 0.833, 0.5873], ["Ga", 0.0081, 0.0012, 0.5912], ["Ga", 0.1704, 0.333, 0.5858], ["Ga", 0.3409, 0.668, 0.5878], ["Ga", 0.3361, 0.1687, 0.5903], ["Ga", 0.5064, 0.5009, 0.5847], ["Ga", 0.6715, 0.8377, 0.5886], ["Ga", 0.5031, 0.9982, 0.591], ["Ga", 0.6696, 0.3289, 0.5866], ["Ga", 0.8354, 0.6668, 0.5873], ["Ga", 0.8397, 0.1651, 0.5883], ["N", 0.1685, 0.6641, 0.5757], ["N", 0.3365, 0.0009, 0.5761], ["N", 0.1684, 0.1647, 0.5749], ["N", 0.3389, 0.5002, 0.5741], ["N", 0.5045, 0.8341, 0.5743], ["N", 0.5045, 0.333, 0.5743], ["N", 0.6712, 0.6697, 0.5743], ["N", 0.8417, 0.9997, 0.5753], ["N", 0.6715, 0.1641, 0.5746], ["N", 0.8362, 0.5001, 0.5758], ["N", 0.0023, 0.8339, 0.5752], ["N", 0.0029, 0.3357, 0.5748], ["Ga", 0.1664, 0.6657, 0.5345], ["Ga", 0.3346, 0.0005, 0.5348], ["Ga", 0.1664, 0.1653, 0.5342], ["Ga", 0.3337, 0.5005, 0.5333], ["Ga", 0.5008, 0.8342, 0.5341], ["Ga", 0.4999, 0.3322, 0.5336], ["Ga", 0.6677, 0.6682, 0.5335], ["Ga", 0.835, 0.0001, 0.5344], ["Ga", 0.6669, 0.1652, 0.5341], ["Ga", 0.8344, 0.5, 0.5343], ["Ga", 0.0005, 0.8345, 0.5341], ["Ga", 0.9996, 0.3339, 0.5341], ["N", 0.0, 0.5, 0.5206], ["N", 0.1667, 0.8333, 0.5206], ["N", 0.0, 0.0, 0.5206], ["N", 0.1667, 0.3333, 0.5206], ["N", 0.3333, 0.6667, 0.5206], ["N", 0.3333, 0.1667, 0.5206], ["N", 0.5, 0.5, 0.5206], ["N", 0.6667, 0.8333, 0.5206], ["N", 0.5, 0.0, 0.5206], ["N", 0.6667, 0.3333, 0.5206], ["N", 0.8333, 0.6667, 0.5206], ["N", 0.8333, 0.1667, 0.5206], ["Ga", 0.0, 0.5, 0.4796], ["Ga", 0.1667, 0.8333, 0.4796], ["Ga", 0.0, 0.0, 0.4796], ["Ga", 0.1667, 0.3333, 0.4796], ["Ga", 0.3333, 0.6667, 0.4796], ["Ga", 0.3333, 0.1667, 0.4796], ["Ga", 0.5, 0.5, 0.4796], ["Ga", 0.6667, 0.8333, 0.4796], ["Ga", 0.5, 0.0, 0.4796], ["Ga", 0.6667, 0.3333, 0.4796], ["Ga", 0.8333, 0.6667, 0.4796], ["Ga", 0.8333, 0.1667, 0.4796], ["N", 0.1667, 0.6667, 0.4661], ["N", 0.3333, 1.0, 0.4661], ["N", 0.1667, 0.1667, 0.4661], ["N", 0.3333, 0.5, 0.4661], ["N", 0.5, 0.8333, 0.4661], ["N", 0.5, 0.3333, 0.4661], ["N", 0.6667, 0.6667, 0.4661], ["N", 0.8333, 1.0, 0.4661], ["N", 0.6667, 0.1667, 0.4661], ["N", 0.8333, 0.5, 0.4661], ["N", 0.0, 0.8333, 0.4661], ["N", 1.0, 0.3333, 0.4661], ["Ga", 0.1667, 0.6667, 0.4251], ["Ga", 0.3333, 1.0, 0.4251], ["Ga", 0.1667, 0.1667, 0.4251], ["Ga", 0.3333, 0.5, 0.4251], ["Ga", 0.5, 0.8333, 0.4251], ["Ga", 0.5, 0.3333, 0.4251], ["Ga", 0.6667, 0.6667, 0.4251], ["Ga", 0.8333, 1.0, 0.4251], ["Ga", 0.6667, 0.1667, 0.4251], ["Ga", 0.8333, 0.5, 0.4251], ["Ga", 0.0, 0.8333, 0.4251], ["Ga", 1.0, 0.3333, 0.4251], ["N", 0.0, 0.5, 0.4117], ["N", 0.1667, 0.8333, 0.4117], ["N", 0.0, 0.0, 0.4117], ["N", 0.1667, 0.3333, 0.4117], ["N", 0.3333, 0.6667, 0.4117], ["N", 0.3333, 0.1667, 0.4117], ["N", 0.5, 0.5, 0.4117], ["N", 0.6667, 0.8333, 0.4117], ["N", 0.5, 0.0, 0.4117], ["N", 0.6667, 0.3333, 0.4117], ["N", 0.8333, 0.6667, 0.4117], ["N", 0.8333, 0.1667, 0.4117], ["Ga", 0.0, 0.5, 0.3706], ["Ga", 0.1667, 0.8333, 0.3706], ["Ga", 0.0, 0.0, 0.3706], ["Ga", 0.1667, 0.3333, 0.3706], ["Ga", 0.3333, 0.6667, 0.3706], ["Ga", 0.3333, 0.1667, 0.3706], ["Ga", 0.5, 0.5, 0.3706], ["Ga", 0.6667, 0.8333, 0.3706], ["Ga", 0.5, 0.0, 0.3706], ["Ga", 0.6667, 0.3333, 0.3706], ["Ga", 0.8333, 0.6667, 0.3706], ["Ga", 0.8333, 0.1667, 0.3706], ["N", 0.1667, 0.6667, 0.3572], ["N", 0.3333, 1.0, 0.3572], ["N", 0.1667, 0.1667, 0.3572], ["N", 0.3333, 0.5, 0.3572], ["N", 0.5, 0.8333, 0.3572], ["N", 0.5, 0.3333, 0.3572], ["N", 0.6667, 0.6667, 0.3572], ["N", 0.8333, 1.0, 0.3572], ["N", 0.6667, 0.1667, 0.3572], ["N", 0.8333, 0.5, 0.3572], ["N", 0.0, 0.8333, 0.3572], ["N", 1.0, 0.3333, 0.3572], ["H", 0.3333, 1.0, 0.3358], ["H", 0.1667, 0.1667, 0.3358], ["H", 0.3333, 0.5, 0.3358], ["H", 0.5, 0.8333, 0.3358], ["H", 0.6667, 0.6667, 0.3358], ["H", 0.6667, 0.1667, 0.3358], ["H", 0.8333, 0.5, 0.3358], ["H", 0.0, 0.8333, 0.3358], ["H", 1.0, 0.3333, 0.3358], ["Ga", 0.0002, 0.4997, 0.0015], ["Ga", 0.1623, 0.8347, 0.0016], ["Ga", 0.9817, 0.9917, 0.9962], ["Ga", 0.1644, 0.336, 0.0012], ["Ga", 0.3349, 0.672, 0.0003], ["Ga", 0.3266, 0.1654, 0.0002], ["Ga", 0.5002, 0.4981, 0.9986], ["Ga", 0.6569, 0.8304, 0.0017], ["Ga", 0.4963, 0.0031, 0.0007], ["Ga", 0.6646, 0.3296, 0.0002], ["Ga", 0.8239, 0.6613, 0.9964], ["Ga", 0.8335, 0.1697, 0.0026], ["N", 0.1651, 0.6689, 0.0141], ["N", 0.3282, 0.002, 0.0141], ["N", 0.1554, 0.1606, 0.0116], ["N", 0.3352, 0.5029, 0.0126], ["N", 0.4961, 0.8372, 0.0148], ["N", 0.4964, 0.3301, 0.0132], ["N", 0.6604, 0.6645, 0.0137], ["N", 0.8269, 0.9971, 0.0138], ["N", 0.6639, 0.1668, 0.0149], ["N", 0.8317, 0.4994, 0.0125], ["N", 0.9915, 0.8318, 0.0113], ["N", 0.0022, 0.3368, 0.0154], ["Ga", 0.1668, 0.6669, 0.0547], ["Ga", 0.3332, 0.0006, 0.0548], ["Ga", 0.1642, 0.1648, 0.0536], ["Ga", 0.3347, 0.501, 0.054], ["Ga", 0.4998, 0.8341, 0.055], ["Ga", 0.4998, 0.3331, 0.0542], ["Ga", 0.6658, 0.6659, 0.0541], ["Ga", 0.8331, 0.9993, 0.0545], ["Ga", 0.6661, 0.1668, 0.055], ["Ga", 0.833, 0.5005, 0.0539], ["Ga", 0.9976, 0.8332, 0.0533], ["Ga", 0.0007, 0.3342, 0.0554], ["N", 0.0, 0.5, 0.0679], ["N", 0.1667, 0.8333, 0.0679], ["N", 0.0, 0.0, 0.0679], ["N", 0.1667, 0.3333, 0.0679], ["N", 0.3333, 0.6667, 0.0679], ["N", 0.3333, 0.1667, 0.0679], ["N", 0.5, 0.5, 0.0679], ["N", 0.6667, 0.8333, 0.0679], ["N", 0.5, 0.0, 0.0679], ["N", 0.6667, 0.3333, 0.0679], ["N", 0.8333, 0.6667, 0.0679], ["N", 0.8333, 0.1667, 0.0679], ["Ga", 0.0, 0.5, 0.1089], ["Ga", 0.1667, 0.8333, 0.1089], ["Ga", 0.0, 0.0, 0.1089], ["Ga", 0.1667, 0.3333, 0.1089], ["Ga", 0.3333, 0.6667, 0.1089], ["Ga", 0.3333, 0.1667, 0.1089], ["Ga", 0.5, 0.5, 0.1089], ["Ga", 0.6667, 0.8333, 0.1089], ["Ga", 0.5, 0.0, 0.1089], ["Ga", 0.6667, 0.3333, 0.1089], ["Ga", 0.8333, 0.6667, 0.1089], ["Ga", 0.8333, 0.1667, 0.1089], ["N", 0.1667, 0.6667, 0.1224], ["N", 0.3333, 1.0, 0.1224], ["N", 0.1667, 0.1667, 0.1224], ["N", 0.3333, 0.5, 0.1224], ["N", 0.5, 0.8333, 0.1224], ["N", 0.5, 0.3333, 0.1224], ["N", 0.6667, 0.6667, 0.1224], ["N", 0.8333, 1.0, 0.1224], ["N", 0.6667, 0.1667, 0.1224], ["N", 0.8333, 0.5, 0.1224], ["N", 0.0, 0.8333, 0.1224], ["N", 1.0, 0.3333, 0.1224], ["Ga", 0.1667, 0.6667, 0.1634], ["Ga", 0.3333, 1.0, 0.1634], ["Ga", 0.1667, 0.1667, 0.1634], ["Ga", 0.3333, 0.5, 0.1634], ["Ga", 0.5, 0.8333, 0.1634], ["Ga", 0.5, 0.3333, 0.1634], ["Ga", 0.6667, 0.6667, 0.1634], ["Ga", 0.8333, 1.0, 0.1634], ["Ga", 0.6667, 0.1667, 0.1634], ["Ga", 0.8333, 0.5, 0.1634], ["Ga", 0.0, 0.8333, 0.1634], ["Ga", 1.0, 0.3333, 0.1634], ["N", 0.0, 0.5, 0.1769], ["N", 0.1667, 0.8333, 0.1769], ["N", 0.0, 0.0, 0.1769], ["N", 0.1667, 0.3333, 0.1769], ["N", 0.3333, 0.6667, 0.1769], ["N", 0.3333, 0.1667, 0.1769], ["N", 0.5, 0.5, 0.1769], ["N", 0.6667, 0.8333, 0.1769], ["N", 0.5, 0.0, 0.1769], ["N", 0.6667, 0.3333, 0.1769], ["N", 0.8333, 0.6667, 0.1769], ["N", 0.8333, 0.1667, 0.1769], ["Ga", 0.0, 0.5, 0.2179], ["Ga", 0.1667, 0.8333, 0.2179], ["Ga", 0.0, 0.0, 0.2179], ["Ga", 0.1667, 0.3333, 0.2179], ["Ga", 0.3333, 0.6667, 0.2179], ["Ga", 0.3333, 0.1667, 0.2179], ["Ga", 0.5, 0.5, 0.2179], ["Ga", 0.6667, 0.8333, 0.2179], ["Ga", 0.5, 0.0, 0.2179], ["Ga", 0.6667, 0.3333, 0.2179], ["Ga", 0.8333, 0.6667, 0.2179], ["Ga", 0.8333, 0.1667, 0.2179], ["N", 0.1667, 0.6667, 0.2313], ["N", 0.3333, 1.0, 0.2313], ["N", 0.1667, 0.1667, 0.2313], ["N", 0.3333, 0.5, 0.2313], ["N", 0.5, 0.8333, 0.2313], ["N", 0.5, 0.3333, 0.2313], ["N", 0.6667, 0.6667, 0.2313], ["N", 0.8333, 1.0, 0.2313], ["N", 0.6667, 0.1667, 0.2313], ["N", 0.8333, 0.5, 0.2313], ["N", 0.0, 0.8333, 0.2313], ["N", 1.0, 0.3333, 0.2313], ["H", 0.3333, 1.0, 0.2527], ["H", 0.1667, 0.1667, 0.2527], ["H", 0.3333, 0.5, 0.2527], ["H", 0.5, 0.8333, 0.2527], ["H", 0.6667, 0.6667, 0.2527], ["H", 0.6667, 0.1667, 0.2527], ["H", 0.8333, 0.5, 0.2527], ["H", 0.0, 0.8333, 0.2527], ["H", 1.0, 0.3333, 0.2527], ["N", 0.6454, 0.2143, 0.8751], ["Al", 0.9989, 0.5012, 0.6762], ["Sr", 0.8992, 0.5052, 0.7495], ["Al", 0.8459, 0.9992, 0.6427], ["O", 0.4402, 0.637, 0.7635], ["O", 0.8257, 0.6799, 0.6272], ["Al", 0.3343, 0.7346, 0.6968], ["Al", 0.6735, 0.324, 0.6923], ["O", 0.9467, 0.8968, 0.7987], ["O", 0.3432, 0.7135, 0.9624], ["O", 0.2131, 0.1401, 0.8041], ["N", 0.0852, 0.4385, 0.7656], ["O", 0.9928, 0.7829, 0.6788], ["O", 0.7205, 0.2072, 0.6749], ["O", 0.35, 0.4461, 0.8048], ["Sr", 0.2152, 0.1116, 0.8878], ["Al", 0.678, 0.1609, 0.6393], ["O", 0.2381, 0.7405, 0.8653], ["Al", 0.0396, 0.3999, 0.8019], ["Al", 0.0236, 0.0816, 0.7953], ["N", 0.3542, 0.4458, 0.6744], ["Al", 0.231, 0.2976, 0.8227], ["Al", 0.6879, 0.4834, 0.801], ["O", 0.8167, 0.0081, 0.6798], ["Al", 0.6561, 0.4675, 0.9447], ["N", 0.2355, 0.0306, 0.6835], ["N", 0.6394, 0.7301, 0.8279], ["O", 0.6655, 0.3206, 0.9604], ["N", 0.8479, 0.1981, 0.9644], ["O", 0.1538, 0.6792, 0.9144], ["N", 0.6802, 0.8372, 0.629], ["O", 0.2533, 0.3071, 0.8585], ["N", 0.6463, 0.6043, 0.7819], ["O", 0.5917, 0.9039, 0.8686], ["N", 0.6879, 0.0376, 0.9223], ["Al", 0.9177, 0.511, 0.8322], ["O", 0.0157, 0.7481, 0.7581], ["Al", 0.5263, 0.5066, 0.6897], ["Al", 0.3645, 0.0669, 0.7122], ["Al", 0.9866, 0.8071, 0.6432], ["N", 0.3439, 0.2041, 0.6285], ["Al", 0.4946, 0.6161, 0.8008], ["Al", 0.7532, 0.7804, 0.9445], ["Al", 0.0199, 0.3319, 0.6399], ["O", 0.897, 0.3535, 0.9157], ["Al", 0.2521, 0.74, 0.827], ["O", 0.5377, 0.4993, 0.7254], ["O", 0.0066, 0.2009, 0.9207], ["Al", 0.6776, 0.2225, 0.7943], ["Al", 0.3031, 0.8254, 0.8979], ["O", 0.05, 0.5102, 0.963], ["Sr", 0.4167, 0.2964, 0.7569], ["N", 0.3485, 0.6662, 0.6283], ["O", 0.7228, 0.0308, 0.8203], ["O", 0.321, 0.8781, 0.7104], ["Al", 0.6832, 0.0767, 0.884], ["O", 0.1043, 0.5616, 0.8223], ["Al", 0.6668, 0.8476, 0.6998], ["Al", 0.0925, 0.5828, 0.8821], ["Al", 0.033, 0.7833, 0.794], ["O", 0.4998, 0.8037, 0.6795], ["Al", 0.8549, 0.0717, 0.9391], ["N", 0.1699, 0.6751, 0.676], ["O", 0.3539, 0.114, 0.8514], ["N", 0.0335, 0.3452, 0.6788], ["Al", 0.3116, 0.3193, 0.9473], ["N", 0.2108, 0.8633, 0.809], ["Al", 0.3085, 0.0501, 0.8169], ["Al", 0.204, 0.0936, 0.6513], ["Al", 0.037, 0.2704, 0.7474], ["O", 0.6086, 0.3981, 0.8334], ["Al", 0.0045, 0.341, 0.9469], ["Al", 0.2666, 0.5066, 0.7508], ["Al", 0.6734, 0.6756, 0.6412], ["O", 0.2793, 0.5844, 0.7168], ["O", 0.1797, 0.3586, 0.6246], ["N", 0.0142, 0.9892, 0.6335], ["Al", 0.8606, 0.1888, 0.6901], ["N", 0.5286, 0.9955, 0.6295], ["O", 0.9031, 0.9545, 0.9563], ["Al", 0.5386, 0.2226, 0.8467], ["O", 0.304, 0.1512, 0.9594], ["Al", 0.2146, 0.4074, 0.6988], ["Al", 0.5121, 0.8331, 0.6423], ["Al", 0.7794, 0.7418, 0.806], ["Al", 0.5217, 0.877, 0.9446], ["Al", 0.5961, 0.8669, 0.8319], ["O", 0.4351, 0.7994, 0.9126], ["N", 0.85, 0.3315, 0.8146], ["O", 0.4832, 0.4416, 0.9601], ["O", 0.3073, 0.9734, 0.912], ["Al", 0.3011, 0.4349, 0.8841], ["N", 0.2089, 0.3274, 0.733], ["Sr", 0.9981, 0.9115, 0.7295], ["N", 0.0404, 0.2353, 0.8153], ["O", 0.141, 0.4471, 0.8859], ["O", 0.8519, 0.4581, 0.6978], ["N", 0.9162, 0.5176, 0.8701], ["Al", 0.3407, 0.4944, 0.6399], ["O", 0.6649, 0.1027, 0.7698], ["O", 0.4533, 0.5928, 0.8806], ["Al", 0.8639, 0.1836, 0.8315], ["O", 0.6471, 0.3009, 0.6257], ["O", 0.5329, 0.214, 0.7132], ["Al", 0.6035, 0.6435, 0.7476], ["N", 0.4973, 0.0208, 0.9609], ["O", 0.5206, 0.5106, 0.626], ["O", 0.7323, 0.7845, 0.728], ["N", 0.0156, 0.495, 0.632], ["Sr", 0.6796, 0.5905, 0.8688], ["O", 0.9416, 0.091, 0.7625], ["O", 0.3026, 0.0551, 0.7463], ["O", 0.8777, 0.2107, 0.7265], ["O", 0.6726, 0.3607, 0.7761], ["Al", 0.5139, 0.336, 0.6397], ["O", 0.1715, 0.3413, 0.962], ["Al", 0.6778, 0.1673, 0.9479], ["Al", 0.9816, 0.289, 0.8926], ["O", 0.3092, 0.333, 0.9119], ["O", 0.4217, 0.7747, 0.8164], ["Al", 0.177, 0.679, 0.9503], ["O", 0.8683, 0.1643, 0.869], ["N", 0.8709, 0.6297, 0.8125], ["O", 0.593, 0.4038, 0.6721], ["O", 0.1324, 0.7964, 0.6263], ["O", 0.6493, 0.6801, 0.6769], ["Sr", 0.4127, 0.9171, 0.765], ["Al", 0.5499, 0.7636, 0.8925], ["Al", 0.7764, 0.382, 0.8921], ["N", 0.7753, 0.6411, 0.9588], ["N", 0.8541, 0.1671, 0.6288], ["O", 0.628, 0.818, 0.9627], ["Al", 0.3283, 0.0051, 0.9482], ["O", 0.6793, 0.4484, 0.9095], ["O", 0.5038, 0.1351, 0.8107], ["Al", 0.7602, 0.0632, 0.7477], ["Al", 0.1716, 0.841, 0.6857], ["Al", 0.1797, 0.6654, 0.6381], ["O", 0.6968, 0.7714, 0.9096], ["O", 0.1865, 0.84, 0.9625], ["O", 0.6348, 0.947, 0.725]]}, "definitions": "The barrier for holes is the channel's valence edge less the insulator's, and that for electrons is the insulator's conduction edge less the channel's. By our own rule, the glass's valence edge passes over one filled level for every 20 anions, which in oxides usually puts it 0.2 to 0.7 eV under the highest, and with nitrogen can put it further. Its conduction edge passes over up to as many empty levels that are spread over fewer than ten atoms.", "run_times": ["r²SCAN and HSE06 on the channel's crystal (4 atoms): 11 s on 16 vCPUs (Intel Xeon).", "melt, quench and vibrations of the glass with PET-MAD, 6 runs (131 atoms): 1,914 to 2,670 s each on 4 vCPUs (AMD EPYC).", "r²SCAN relaxation of the glass in the DFT code, 6 runs (131 atoms): 128 to 364 s each on 16 vCPUs (Intel Xeon).", "levels of the glass in the DFT code, once with HSE06 and twice with dielectric-dependent PBE0, 6 runs (131 atoms): 288 to 457 s each on 16 vCPUs (Intel Xeon).", "melt and quench of the insulator on the channel with PET-MAD, 10 runs (309 atoms): 590 to 2,014 s each on 16 vCPUs (AMD EPYC, Intel Xeon).", "r²SCAN relaxation of the stack in the DFT code, 10 runs (399 atoms): 454 to 1,066 s each on 16 vCPUs (Intel Xeon)."]}